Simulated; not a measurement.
{"formula": "Y2CuInTe4", "space_group": "Cmcm", "property": "Bader charges", "method": {"name": "r²SCAN+rVV10, with Bader's analysis of the density", "program": "our DFT code", "known_error": "In our tests on over 100 crystals, our DFT code's and VASP's mean charges of an element differed by 0.01 e in the median, and by about 0.3 e at most, in perchlorates, where our DFT code's match a calculation with all the electrons."}, "notes": ["Sites are numbered by element in the order of the structure's list, and are given only where an element's atoms differ by 0.05 e or more.", "A Bader charge is not an oxidation state: in a salt it's usually smaller, and in an alloy it also counts how the atoms share the space.", "Our own script averages the atoms' charges, and gives any maximum of the density on a bond between two like atoms of a non-metal or metalloid to those atoms.", "The values leave out spin–orbit coupling.", "The remaining notes are on the crystal's structure and ground state.", "r²SCAN+rVV10 puts Cu's and Ag's filled d levels too high, so such a compound's gap is typically 0.6 to 1.1 eV too narrow, and can close."], "values": {"mean_charges_e": {"Y": 1.84, "Cu": 0.16, "In": 0.6, "Te": -1.11}, "charges_of_unlike_sites_e": {"Te1": -1.28, "Te2": -0.93, "Te3": -1.11}, "mean_basin_volumes_Å3": {"Y": 16.4, "Cu": 16.0, "In": 28.1, "Te": 40.9}}, "structure": {"cell": {"a": 4.31, "b": 14.752, "c": 15.129}, "sites": [["Y", "8f", 0, 0.3644, 0.0661], ["Cu", "4c", 0, 0.843, 0.25], ["In", "4c", 0, 0.1135, 0.25], ["Te", "4a", 0, 0, 0], ["Te", "4c", 0, 0.4439, 0.25], ["Te", "8f", 0, 0.2721, 0.6176]], "relaxed_in": "r²SCAN+rVV10", "starting_structure": "a calculated one from the Alexandria database"}, "ground_state": {"method": "r²SCAN+rVV10", "program": "our DFT code", "energy_above_hull_meV_per_atom": 62, "magnetic_order": "none"}, "run_times": {"this_property": ["Our DFT code, r²SCAN+rVV10 single point with Bader charges (16 atoms, 80 k-points): 22 s on 16 vCPUs (AMD EPYC)."]}}